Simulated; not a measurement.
{"formula": "BaRhGa3", "space_group": "Imma", "property": "relaxed structure and formation energy", "method": {"name": "r²SCAN", "program": "dft", "known_error": "On alloys and other crystals with few anions or none in our tests, it missed measured formation enthalpies by 0.05 eV per atom and volumes by 1.5% on average. Its competing phases and elements may have used any of our builds. Put on one zero, their energies agreed within 0.13 meV per atom in nine of ten, but about one magnetic run in fifty ended in another state."}, "notes": ["A learned potential took the relaxation's first steps, and DFT finished it. No distortion of lower symmetry was looked for, except any that an order of spins or orbitals brings, so the crystal may be unstable against one.", "The hull is built from a list of measured and predicted phases of these elements, in the same method. Most of those were relaxed by a learned potential and then loosely by DFT, which in a few left the potential's cell as it was.", "In our tests the cohesive energies of 22 transition metals missed by 0.4 eV per atom on average, and a compound carries its elements' errors in proportion.", "The states at the Fermi level are averaged over about 0.1 eV.", "A label such as Ga1 counts that element's sites, in the structure's order.", "The formation energy is relative to bcc Ba, fcc Rh and α-Ga.", "Our list of phases has no other structure of this formula, so none was compared."], "structure": {"cell": {"a": 6.286, "b": 9.676, "c": 7.266}, "sites": [["Ba", "4e", 0, 0.25, 0.405], ["Rh", "4a", 0, 0, 0], ["Ga", "4e", 0, 0.25, 0.9174], ["Ga", "8g", 0.25, 0.5539, 0.25]], "relaxed_in": "r²SCAN", "before_relaxation": {"source": "a calculated one from the Open Quantum Materials Database", "space_group": "Imma", "cell": {"a": 6.39, "b": 9.759, "c": 7.322}, "sites": [["Ba", "4e", 0, 0.25, 0.4108], ["Rh", "4a", 0, 0, 0], ["Ga", "4e", 0, 0.25, 0.9216], ["Ga", "8g", 0.25, 0.5494, 0.25]]}}, "values": {"formation_energy_eV_per_atom": -0.616, "energy_above_hull_meV_per_atom": 30, "cohesive_energy_eV_per_atom": 3.81, "band_gap_eV": 0.0, "states_at_fermi_level_per_eV_per_atom": 0.33, "unenhanced_sommerfeld_coefficient_mJ_per_K2_per_mol_of_atoms": 0.79, "density_g_per_cm3": 6.75, "volume_Å3_per_atom": 22.1, "magnetic_order": "none", "dimensions_of_bonding": 3, "is_polar": false, "nearest_neighbours_Å": {"Rh–Ga": 2.46, "Ba–Ga": 3.4}, "neighbours": {"Ba": "12 Ga at 3.40 to 3.72 Å, 2 Rh at 3.81 Å and 2 Ba at 3.87 Å", "Rh": "6 Ga (4 at 2.46 and 2 at 2.49 Å) and 2 Ba at 3.81 Å", "Ga1": "2 Rh at 2.49 Å (152° apart), 4 Ga at 2.75 Å and 4 Ba (2 at 3.40, 1 at 3.54 and 1 at 3.72 Å)", "Ga2": "2 Rh at 2.46 Å (156° apart), 4 Ga (2 at 2.75 and 2 at 3.14 Å) and 4 Ba (2 at 3.51 and 2 at 3.52 Å)"}, "lowest_mixture_of_other_formulas": [{"formula": "BaRh2Ga3", "space_group": "Cmcm", "share_of_atoms": 0.6, "formation_energy_eV_per_atom": -0.721, "structure_is_from": "OQMD"}, {"formula": "BaGa4", "space_group": "I4/mmm", "share_of_atoms": 0.25, "formation_energy_eV_per_atom": -0.509, "structure_is_from": "the Materials Project"}, {"formula": "BaGa2", "space_group": "P6/mmm", "share_of_atoms": 0.15, "formation_energy_eV_per_atom": -0.577, "structure_is_from": "the Materials Project"}], "energy_above_that_mixture_meV_per_atom": 30}, "notes_on_the_results": {"notes": ["No lower state came from starting with parallel or opposed spins."]}, "run_times": {"relaxation_and_ground_state": ["The learned potential PET-MAD, first guess at the structure, which DFT may not use (10 atoms): 13 s on 4 vCPUs (AMD EPYC).", "r²SCAN single point, 6 runs (10 atoms): from 13 s (144 k-points, light settings) to 22 s (144 k-points, spin-polarised, light settings) on 4 vCPUs (AMD EPYC), summing to 1.8 min.", "r²SCAN single point, 5 runs (spin-polarised, light settings): from 9 s (10 atoms, 144 k-points) to 14 s (20 atoms, 72 k-points) on 16 vCPUs (AMD EPYC), summing to 57 s.", "r²SCAN relaxation (10 atoms, 192 k-points, 6 steps): 12 s on 16 vCPUs (AMD EPYC).", "r²SCAN single point with band energies (10 atoms, 192 k-points, bands at 188 k-points): 14 s on 16 vCPUs (AMD EPYC).", "Together these used 30 vCPU-minutes."]}}